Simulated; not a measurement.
{"formula": "Fe2AlB2", "space_group": "Cmmm", "property": "core-level shift in X-ray photoemission", "of": {"line": "Fe 2p", "reference": "LaFePO, in space group 129"}, "method": {"name": "r²SCAN without spin–orbit coupling, with a core electron lifted to the Fermi level on one atom in a supercell of 60 atoms, and the valence electrons relaxed (ΔSCF). Our own script subtracts the reference crystal's result", "program": "VASP 6.6.1", "known_error": "Our only tests on magnets were ten lines of Fe, Co, Ni, NiO, Co₃Sn₂S₂, CuBi₂O₄ and VN (to which r²SCAN gives moments), of which divalent Cu's lay 1.5 eV below the measured one, and the others from 0.7 below to 0.4 above, while in ionic oxides without moments most lines were about 1 eV too high."}, "notes": ["A positive shift is a higher binding energy than the reference's. The initial-state part is from the level's depth in the ground state, and the screening part is positive where the hole is screened less well than in the reference. Satellites, vibrations and surfaces are left out.", "The level's depth is from the crystal's own cell, and the screening part from two runs of the supercell with the same settings, with the hole and without. There the hole's atom is a species of its own, and the others may have softer PAW files.", "The reference was calculated at its structure as relaxed in r²SCAN.", "The remaining notes are on the crystal's structure and ground state.", "r²SCAN puts the magnetic metals Cr, Fe and Co too low in energy beside many of their compounds, so one that has been made can seem unstable, most of all where that element is among its competing phases.", "r²SCAN can give a metal moments that are too large, or that the real one lacks, and can choose the wrong order."], "caution": "Some of these results are doubtful; see the notes after them.", "structure": {"cell": {"a": 2.89, "b": 10.939, "c": 2.864}, "sites": [["Fe", "4i", 0, 0.1472, 0], ["Al", "2c", 0.5, 0, 0.5], ["B", "4j", 0, 0.2943, 0.5]], "relaxed_in": "r²SCAN", "starting_structure": "a measured one from the Crystallography Open Database"}, "values": {"binding_energy_from_the_fermi_level_eV": 707.46, "binding_energy_shift_eV": 0.66, "initial_state_part_eV": 0.43, "screening_part_eV": 0.23, "counted_from": "the Fermi level", "reference_counted_from": "the Fermi level"}, "ground_state": {"method": "r²SCAN", "program": "our DFT code", "energy_above_hull_meV_per_atom": 5, "magnetic_order": "ferromagnetic"}, "notes_on_the_results": {"notes": ["The spins were started in the crystal's ferromagnetic order. The reference, LaFePO, is calculated with no moments allowed, so any shift includes what the moments themselves do. The calculated moment on Fe, if it is real, would split the line into a multiplet. That is left out, since the level is averaged over both spins, so a spectrum's tallest peak may lie elsewhere. The hole changes its atom's valence moment from 1.6 to 1.0 μB. A real line then has satellites, and this is the energy of its best screened part.", "The remaining notes are on the crystal's structure and ground state.", "The crystal lies 5 meV per atom above another structure of this formula, one from our own calculations in space group Pbam."]}, "run_times": {"this_property": ["VASP, r²SCAN ground state with its core levels, 2 runs: 1.7 min (5 atoms, 1,944 k-points, spin-polarised) and 13 min (8 atoms, 648 k-points) on 16 vCPUs (AMD EPYC).", "VASP, r²SCAN ΔSCF core-level binding energy from a ground state and a core-hole run, 2 runs: 12 min (60 atoms, 45 k-points, spin-polarised) and 51 min (64 atoms, 3×3×3 k-mesh) on 16 vCPUs.", "Together these used 21 vCPU-hours.", "Its runs, timed or not, include those on its reference."]}}